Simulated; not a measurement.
{"formula": "C5H8O5", "space_group": "C2", "property": "relaxed structure and formation energy", "method": {"name": "r²SCAN+rVV10", "program": "dft", "known_error": "On molecular and organic crystals with hydrogen in our tests, none with a Hubbard U, it put 14 formation energies 0.1 eV per atom below their measured enthalpies, and made volumes 5% too small, on average."}, "notes": ["The hull is built from a list of measured and predicted phases of these elements, in the same method. Most of those were relaxed by a learned potential and then loosely by DFT, which in a few left the potential's cell as it was.", "The formation energy leaves out zero-point energy, which matters with so much hydrogen.", "The cohesive energy is relative to free atoms, and not to free molecules.", "An organic compound can lie far above the hull and still keep, since its bonds change only over high barriers.", "The groups are judged by their atoms' distances, and leave out bonds to metals.", "A label such as C1 counts that element's sites, in the structure's order.", "The formation energy is relative to graphite, H₂ molecules and O₂ molecules.", "Our list of phases has no other structure of this formula, so none was compared.", "In a crystal of molecules, the gap in r²SCAN+rVV10 was typically 35 to 45% narrower than by G₀W₀ in our tests."], "values": {"formation_energy_eV_per_atom": -0.655, "energy_above_hull_meV_per_atom": 172, "cohesive_energy_eV_per_atom": 4.63, "band_gap_eV": 4.99, "gap_is_direct": true, "least_direct_gap_eV": 4.99, "density_g_per_cm3": 1.58, "volume_Å3_per_atom": 8.66, "magnetic_order": "none", "covalent_groups_of_non_metals_per_formula_unit": {"C5H8O5": 1}, "dimensions_of_bonding": 0, "is_polar": true, "nearest_neighbours_Å": {"H–O": 0.98, "C–H": 1.08, "C–O": 1.22}, "neighbours": {"C1 and C5": "2 O at 1.22 to 1.33 Å (123 to 124° apart) and 1 C at 1.50 to 1.52 Å", "C2": "3 H (1 at 1.08 and 2 at 1.09 Å) and 1 O at 1.45 Å", "C3": "1 H at 1.10 Å, 1 O at 1.40 Å and 2 C at 1.52 Å", "C4": "2 H at 1.09 Å (107° apart) and 2 C at 1.50 and 1.52 Å (C–C–C 113°)", "H1": "1 O at 0.98 Å, facing 1 O at 1.76 Å (O–H···O 167°)", "H2, H3, H4, H5, H6 and H7": "1 C at 1.08 to 1.10 Å", "H8": "1 O at 1.01 Å, facing 1 O at 1.59 Å (O–H···O 173°)", "O1 and O4": "1 C at 1.22 to 1.23 Å", "O2 and O5": "1 H at 0.98 to 1.01 Å and 1 C at 1.31 to 1.40 Å", "O3": "2 C at 1.33 and 1.45 Å (116° apart)"}, "lowest_mixture_of_other_formulas": [{"formula": "H2O", "space_group": "R-3", "share_of_atoms": 0.667, "formation_energy_eV_per_atom": -1.067, "structure_is_from": "the Materials Project"}, {"formula": "C", "share_of_atoms": 0.25}, {"formula": "CO2", "space_group": "Pa-3", "share_of_atoms": 0.083, "formation_energy_eV_per_atom": -1.384, "structure_is_from": "the Materials Project"}], "energy_above_that_mixture_meV_per_atom": 172}, "measured": ["Measured at 173 K: a = 22.699 Å, b = 4.185 Å, c = 6.978 Å and β = 100.42° (He et al., Acta Crystallographica E, 2005; COD 2207621). The relaxed volume is 4.3% smaller. In the measured cell, the relaxed fractional coordinates put every atom but H within 0.07 Å of its measured place, and every H within 0.24 Å. A measured place of H is often rough, above all where it was found with X-rays, which hardly see H and put it too near the atom that it is bonded to.", "Measured: volume 9.06 Å³/atom (173 K, diffraction)."], "structure": {"cell": {"a": 22.403, "b": 4.074, "c": 6.942, "beta": 100.18}, "sites": [["C", "4c", 0.0749, 0, 0.3446], ["C", "4c", 0.0868, 0.7012, 0.0627], ["C", "4c", 0.1045, 0.115, 0.5481], ["C", "4c", 0.1693, 0.2272, 0.5527], ["C", "4c", 0.202, 0.2993, 0.7556], ["H", "4c", 0.0339, 0.2857, 0.643], ["H", "4c", 0.0495, 0.5356, 0.0746], ["H", "4c", 0.0705, 0.9026, 0.9646], ["H", "4c", 0.1045, 0.8989, 0.6427], ["H", "4c", 0.1237, 0.5713, 0.0138], ["H", "4c", 0.1707, 0.4417, 0.4597], ["H", "4c", 0.1953, 0.0348, 0.4953], ["H", "4c", 0.2336, 0.072, 0.1047], ["O", "4c", 0.0224, 0.0552, 0.2719], ["O", "4c", 0.0714, 0.3752, 0.6107], ["O", "4c", 0.1122, 0.8287, 0.2549], ["O", "4c", 0.1914, 0.1551, 0.9012], ["O", "4c", 0.2442, 0.5242, 0.759]], "relaxed_in": "r²SCAN+rVV10", "before_relaxation": {"source": "a measured one from the Crystallography Open Database", "space_group": "C2", "cell": {"a": 22.699, "b": 4.185, "c": 6.978, "beta": 100.42}, "sites": [["C", "4c", 0.0753, 0, 0.3485], ["C", "4c", 0.0867, 0.7099, 0.069], ["C", "4c", 0.1053, 0.1068, 0.5513], ["C", "4c", 0.1687, 0.2208, 0.5534], ["C", "4c", 0.2017, 0.2893, 0.755], ["H", "4c", 0.0396, 0.2886, 0.639], ["H", "4c", 0.0554, 0.5566, 0.077], ["H", "4c", 0.0729, 0.8846, 0.996], ["H", "4c", 0.104, 0.9156, 0.6297], ["H", "4c", 0.1181, 0.6056, 0.027], ["H", "4c", 0.1698, 0.4116, 0.471], ["H", "4c", 0.1888, 0.0496, 0.498], ["H", "4c", 0.2392, 0.0676, 0.117], ["O", "4c", 0.0242, 0.0575, 0.277], ["O", "4c", 0.0733, 0.3591, 0.6154], ["O", "4c", 0.1116, 0.8306, 0.2607], ["O", "4c", 0.1923, 0.1555, 0.8997], ["O", "4c", 0.2429, 0.5096, 0.7558]]}}, "notes_on_the_results": {"notes": ["DFT reaches this structure both by itself and after a learned potential has taken the relaxation's first steps. No distortion of lower symmetry was looked for, except any that an order of spins or orbitals brings, so the crystal may be unstable against one.", "The strongest bonds, judged by their lengths, form separate C₅H₈O₅ groups, and the shortest contact between those is H–O at 1.59 Å. Between atoms other than H it is O–O at 2.59 Å.", "The relaxed crystal is itself among the listed phases, and the Materials Project or the COD lists a sample in its space group.", "No moments survive from a start with parallel spins.", "The band gap is direct, at Γ."]}, "run_times": {"relaxation_and_ground_state": ["The learned potential PET-MAD, first guess at the structure, which DFT may not use (36 atoms): 25 s on 4 vCPUs (AMD EPYC).", "r²SCAN+rVV10 single point, 2 runs (36 atoms, 36 k-points, spin-polarised): 31 to 62 s each on 16 vCPUs (Intel Xeon).", "r²SCAN+rVV10 relaxation, 3 runs (36 atoms): from 38 s (144 k-points, 2 steps) to 2.0 min (36 k-points, 15 steps) on 16 vCPUs (Intel Xeon), summing to 3.7 min.", "r²SCAN+rVV10 single point with band energies, 2 runs (36 atoms, 36 k-points): 11 s (bands at 28 k-points) and 21 s (bands at 85 k-points) on 16 vCPUs (Intel Xeon).", "Together these used 94 vCPU-minutes."]}}